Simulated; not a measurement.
{"formula": "RhBiP", "space_group": "P2_1/c", "property": "relaxed structure and formation energy", "method": {"name": "r²SCAN", "program": "dft", "known_error": "On compounds other than oxides and halides in our tests, it missed measured formation enthalpies by 0.06 eV per atom and volumes by 1.6% on average. Its competing phases and elements may have used any of our builds. Put on one zero, their energies agreed within 0.13 meV per atom in nine of ten, but about one magnetic run in fifty ended in another state."}, "notes": ["A learned potential took the relaxation's first steps, and DFT finished it. No distortion of lower symmetry was looked for, except any that an order of spins or orbitals brings, so the crystal may be unstable against one.", "The values with spin–orbit coupling rest on a further run, with no atom moved. All the others leave it out. In our tests on four compounds of Pb, formation energies lay 0.12 eV per atom below measured enthalpies on average without the coupling, and 0.03 below with it.", "The hull is built from a list of measured and predicted phases of these elements, in the same method. Most of those were relaxed by a learned potential and then loosely by DFT, which in a few left the potential's cell as it was.", "In our tests the cohesive energies of 22 transition metals missed by 0.4 eV per atom on average, and a compound carries its elements' errors in proportion.", "Without spin–orbit coupling, which lowers free atoms of Tl, Pb, Bi and Po, the cohesive energy is too high.", "The formation energy is relative to fcc Rh, rhombohedral Bi and black P (measured enthalpies usually start from red P or else from white P, which lies higher).", "Our list of phases has no other structure of this formula, so none was compared."], "caution": "Some of these results are doubtful; see the notes after them.", "structure": {"cell": {"a": 6.404, "b": 6.317, "c": 6.385, "beta": 113.6}, "sites": [["Rh", "4e", 0.1954, 0.0237, 0.2012], ["Bi", "4e", 0.3431, 0.6247, 0.145], ["P", "4e", 0.1441, 0.1407, 0.8348]], "relaxed_in": "r²SCAN", "before_relaxation": {"source": "a calculated one from the Open Quantum Materials Database", "space_group": "P2_1/c", "cell": {"a": 6.456, "b": 6.369, "c": 6.436, "beta": 113.73}, "sites": [["Rh", "4e", 0.1946, 0.0248, 0.201], ["Bi", "4e", 0.3428, 0.6246, 0.1469], ["P", "4e", 0.1444, 0.1425, 0.8362]]}}, "values": {"formation_energy_eV_per_atom": -0.468, "energy_above_hull_meV_per_atom": 60, "cohesive_energy_eV_per_atom": 4.17, "band_gap_eV": 0.0, "states_at_fermi_level_per_eV_per_atom": 0.05, "unenhanced_sommerfeld_coefficient_mJ_per_K2_per_mol_of_atoms": 0.11, "density_g_per_cm3": 9.62, "volume_Å3_per_atom": 19.73, "magnetic_order": "none", "formation_energy_with_spin_orbit_eV_per_atom": -0.432, "band_gap_with_spin_orbit_eV": 0.0, "states_at_fermi_level_with_spin_orbit_per_eV_per_atom": 0.04, "dimensions_of_bonding": 3, "is_polar": false, "nearest_neighbours_Å": {"Rh–P": 2.34, "Bi–P": 2.67}, "neighbours": {"Rh": "3 P (1 at 2.34, 1 at 2.35 and 1 at 2.36 Å), 3 Bi (2 at 2.77 and 1 at 2.79 Å) and 1 Rh at 2.79 Å", "Bi": "2 P at 2.67 and 3.39 Å and 3 Rh (2 at 2.77 and 1 at 2.79 Å) [3 more P at 3.50 to 3.59 Å]", "P": "3 Rh (1 at 2.34, 1 at 2.35 and 1 at 2.36 Å) and 2 Bi at 2.67 and 3.39 Å"}, "shortest_distances_of_other_pairs_Å": {"Bi–Bi": 3.56}, "lowest_mixture_of_other_formulas": [{"formula": "RhP2", "space_group": "P2_1/c", "share_of_atoms": 0.333, "formation_energy_eV_per_atom": -0.741, "structure_is_from": "the Materials Project"}, {"formula": "Rh2P", "space_group": "Fm-3m", "share_of_atoms": 0.333, "formation_energy_eV_per_atom": -0.844, "structure_is_from": "the Materials Project"}, {"formula": "Bi", "share_of_atoms": 0.333}], "energy_above_that_mixture_meV_per_atom": 60}, "notes_on_the_results": {"notes": ["The states at the Fermi level are averaged over about 0.1 eV. Its bands overlap so little that this average may be what gives it most of them, so they and the Sommerfeld coefficient are only rough.", "Through its 3 P, Rh shares an edge with 1 Rh, and corners with 4 Rh (Rh–P–Rh 129 to 131°). That count leaves out Bi.", "No lower state came from starting with parallel spins.", "It has no gap, as the valence and conduction bands overlap, by at least 0.09 eV.", "With spin–orbit coupling any gap is at most 0.05 eV.", "Its bands, in r²SCAN, touch or overlap only slightly, and that functional can close a real gap."]}, "run_times": {"relaxation_and_ground_state": ["The learned potential PET-MAD, first guess at the structure, which DFT may not use (12 atoms): 13 s on 4 vCPUs (Intel Xeon).", "r²SCAN single point, 3 runs (12 atoms): from 16 s (40 k-points, spin-polarised) to 23 s (192 k-points) on 4 vCPUs (AMD EPYC), summing to 59 s.", "r²SCAN single point, 3 runs (12 atoms): from 8 s to 10 s (both of those: 150 k-points, spin-polarised, light settings) on 16 vCPUs, summing to 27 s.", "r²SCAN relaxation, 2 runs (12 atoms): 8 s (72 k-points, 7 steps) and 31 s (392 k-points, 5 steps) on 16 vCPUs.", "r²SCAN single point with band energies, 3 runs (12 atoms, 192 k-points): from 7 s (bands at 36 k-points) to 14 s (bands at 283 k-points) on 16 vCPUs (AMD EPYC), summing to 29 s.", "r²SCAN single point with density of states (12 atoms, 80 k-points, 640-point k-mesh for the density of states): 27 s on 16 vCPUs (Intel Xeon).", "r²SCAN+SOC single point with density of states (12 atoms, 80 k-points, 640-point k-mesh for the density of states): 2.6 min on 16 vCPUs (AMD EPYC).", "r²SCAN+SOC single point with band energies (12 atoms, 80 k-points, bands at 16 k-points): 24 s on 16 vCPUs (Intel Xeon).", "Together these used 86 vCPU-minutes."]}}